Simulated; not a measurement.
{"formula": "Be2GeSiAs4", "space_group": "I-4", "property": "spin–orbit splittings at the band edges", "method": {"name": "r²SCAN with spin–orbit coupling", "program": "dft", "known_error": "In our tests on 11 semiconductors with no atom heavier than tellurium, r²SCAN's split-off energies were typically 5% under the measured ones (in Carrier and Wei, arXiv:cond-mat/0403409), while its gaps are usually too narrow, and its spin splittings have had only one test against measurement (Sakano et al., arXiv:1205.3005)."}, "notes": ["The bands, and so the gap, were made self-consistent with spin–orbit coupling, with no atom moved.", "Coordinates of k are in the reciprocal axes of the conventional cell."], "structure": {"cell": {"a": 5.367, "c": 10.745}, "sites": [["Be", "2a", 0, 0, 0], ["Be", "2c", 0, 0.5, 0.25], ["Ge", "2b", 0, 0, 0.5], ["Si", "2d", 0, 0.5, 0.75], ["As", "8g", 0.2274, 0.2441, 0.1273]], "relaxed_in": "r²SCAN", "starting_structure": "a calculated one from the Open Quantum Materials Database"}, "values": {"r²SCAN_gap_without_the_coupling_eV": 0.87, "r²SCAN_gap_with_the_coupling_eV": 0.77, "valence_top_at": "Γ", "conduction_bottom_at": "zone-boundary point k = (0, 0, 1)", "valence_split_off_energy_eV": 0.3, "valence_spin_splitting_meV": 0, "valence_spin_splitting_coefficient_α_eV_Å": "under 0.05", "conduction_spin_splitting_meV": 0, "conduction_spin_splitting_coefficient_α_eV_Å": 0.07}, "ground_state": {"method": "r²SCAN", "program": "dft", "energy_above_hull_meV_per_atom": 0, "magnetic_order": "none"}, "notes_on_the_results": {"notes": ["Without the coupling, the valence edge at Γ has three levels within 46 meV. With it, the second pair of levels there lies 31 meV lower than the first, and the third 316 meV lower. That fits one threefold level which the crystal field has split, with a split-off energy of 298 meV, though the levels' orbitals weren't examined.", "Without the coupling, the conduction edge isn't a threefold level that lies clear of the other bands, so it gets no split-off energy.", "Spins at the valence edge: the band's two branches lie within 1 meV of each other. Near Γ they have no splitting that is linear in k, or one with a coefficient under 0.05 eV Å.", "Spins at the conduction edge: the band's two branches lie within 1 meV of each other. Near the zone-boundary point k = (0, 0, 1) they part by 2αk, with a linear coefficient α of 0.07 eV Å across [0 0 1] and next to nothing along it. The spins turn the opposite way to k as k goes round the point, in Dresselhaus's pattern. Their component along any one axis makes up at most 50% of their squared length, with each direction of k weighted by its splitting squared.", "The remaining notes are on the crystal's structure and ground state.", "At its size, the gap in r²SCAN is typically 20 to 40% too narrow, by our tests, and can be under half the real one."]}, "run_times": {"this_property": ["r²SCAN+SOC single point with band energies (8 atoms, 5×5×5 k-mesh, with a search for the band edges): 28 s on 16 vCPUs (AMD EPYC)."]}}